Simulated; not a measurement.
{"formula": "Ba2InGaO5", "space_group": "Imma", "property": "point defect", "of": {"defect": "In on Ga's site"}, "method": {"name": "r²SCAN supercell at one k-point, searched from several starting structures in PBEsol, corrected for its size, and set against HSE06's band edges", "program": "VASP 6.6.1, with our DFT code for the band edges and the permittivity, and pydefect 0.10.1 for the correction", "known_error": "This sort of defect wasn't checked systematically, but donors' levels deeper than 0.1 eV were 0.4 eV from measured ones on average, and anion vacancies' 0.6 eV, and localised holes were up to 0.8 eV too deep; formation energies were 0.5 eV off for Schottky and Frenkel pairs, nearly all in halides, and a like calculation of neutral oxygen vacancies was 0.8 eV off."}, "notes": ["Charges from +2 to −2 were calculated, in a supercell of 90 atoms whose images lie 12.2 Å apart. There, at one mean-value k-point, away from Γ, VASP relaxed 18 defect structures with PBEsol, and then, with r²SCAN, the best at each charge that the defect held. A relaxation stops, often at its first step in the second functional, once it is predicted to gain under 4 meV more in the first or 8 meV in the second, and that gain is counted. One that runs out of steps may have up to 50 meV left. The size correction (after Kumagai and Oba) uses a static permittivity of 14.2 to 20.0 by axis.", "O₂ is taken as no richer than at 1000 K and 1 bar, and all else is at 0 K.", "The remaining notes are on the crystal's structure and ground state.", "The gap of an oxide of Zn, Cd, In or tetravalent Sn in r²SCAN is often half the real one."], "caution": "Some of these results are doubtful; see the notes after them.", "structure": {"cell": {"a": 5.939, "b": 15.535, "c": 6.136}, "sites": [["Ba", "8h", 0, 0.1191, 0.5057], ["In", "4a", 0, 0, 0], ["Ga", "4e", 0, 0.25, 0.0651], ["O", "4c", 0.25, 0.25, 0.25], ["O", "8g", 0.25, 0.0113, 0.25], ["O", "8h", 0, 0.1459, 0.9296]], "relaxed_in": "r²SCAN", "starting_structure": "a calculated one from the Materials Project"}, "values": {"host_band_gap_eV": 2.91, "stable_charges": [1, 0], "transition_levels": [{"charges": "+1/0", "above_valence_band_eV": 0.04, "below_conduction_band_eV": 2.87, "kind": "hole localised at the defect"}], "formation_energy_with_fermi_level_at_valence_band_top_eV": {"+1": 0.47, "0": 0.51, "-1": 3.48, "-2": 6.54}, "formation_energy_with_fermi_level_in_mid_gap_eV": 0.51, "growth_for_these_energies": {"favours_the_defect": "most", "chemical_potentials_from_elements_at_0_K_eV": {"In": -0.01, "Ga": -1.4}, "in_equilibrium_with": ["solid BaIn₂O₄ from OQMD", "solid Ba₃In₂O₆ from the Materials Project"]}, "opposite_growth": {"chemical_potentials_from_elements_at_0_K_eV": {"In": -0.03, "Ga": -0.86}, "in_equilibrium_with": ["solid Ba₄Ga₂O₇ from the Materials Project", "solid Ba₃Ga₄O₉ from the Materials Project"], "adds_to_formation_energy_eV": 0.55}, "unpaired_electrons": {"+1": 1, "0": 0}}, "ground_state": {"method": "r²SCAN", "program": "our DFT code", "energy_above_hull_meV_per_atom": 0, "magnetic_order": "none"}, "notes_on_the_results": {"notes": ["Aligned by the mean electrostatic potential, HSE06's valence-band top lies 0.60 eV below r²SCAN's, and its conduction-band bottom 0.23 eV above r²SCAN's, whose gap is 2.08 eV with the supercell's settings. Unless it is said below, a deep level stays put while those edges move, so its depth changes by that edge's shift.", "At the level (+1/0) the hole is localised on a single O (one with 4 Ba and 2 In neighbours). Its energy is taken from the orbital that it empties, in the distorted cell with that orbital filled, since r²SCAN would spread it out, and moves with the valence-band top from r²SCAN to HSE06. No negative state was found to be stable in the gap (though the crossing (0/−1) lies only 0.06 eV inside the conduction band).", "At a charge of 0, it has 4 O at 1.97 to 2.05 Å, where Ga had 4 O at 1.82 to 1.87 Å. At a charge of +1 the defect has the localised hole. 47% of its orbital is on one O, with 31% in all on two more O nearby. The first O's 2 bonds to In, of 2.14 Å, lengthen by 0.06 Å, and its 4 bonds to Ba, of 2.70 to 3.00 Å, lengthen by between 0.04 and 0.08 Å.", "At a charge of −2 it or the atoms near it can rearrange, but the best such structure that was found misses being stable by 0.21 eV where it comes nearest: it has 4 O at 2.11 to 2.24 Å, where Ga had 4 O at 1.82 to 1.87 Å, and lies 0.6 Å off the site.", "These further numbers aren't settled. The distortion that traps the hole costs 0.71 eV, so that its light would peak at 2.16 eV.", "With the Fermi level at the valence-band top, the formation energy is 2.29 eV at a charge of +2. By these runs that charge is never stable, and in a larger cell the defect may not keep it.", "The level (+1/0) lies so near the valence-band top that the charge +1 may not be stable. An electron that might trap itself beside it wasn't sought. Only the nearest neighbours are listed, so longer bonds may be left out. HSE06 often makes so wide a gap too narrow, by a few tenths of an eV or, in the widest, by over 2 eV, so levels may lie further from one edge or both than is given, and one just inside the true gap may be missed. The edges' error also passes into the formation energies of charged states, and of those with a shallow or localised carrier.", "The remaining notes are on the crystal's structure and ground state.", "The crystal's relaxation began in space group Ima2 with 18 atoms in the primitive cell, and ended within 0.03 Å of the higher symmetry of space group Imma."]}, "run_times": {"this_property": ["Our DFT code, r²SCAN single point, 2 runs (18 atoms): 20 s (32 k-points) and 43 s (144 k-points) on 4 vCPUs (AMD EPYC).", "Our DFT code, HSE06 single point (18 atoms, 32 k-points): 62 s on 16 vCPUs (AMD EPYC).", "Our DFT code, r²SCAN single point with band energies (18 atoms, 64 k-points, bands at 4 k-points): 27 s on 4 vCPUs (AMD EPYC).", "Our DFT code, r²SCAN DFPT Γ-point phonons, permittivity and Born charges with their ground state (18 atoms, 64 k-points, further k-points of its own for the field's response): 2.1 min on 16 vCPUs (Intel Xeon).", "pydefect, finite-size charge corrections, 22 runs: 2 to 5 s each on 4 vCPUs (AMD EPYC), summing to 64 s.", "Its runs, timed or not, include those on the perfect crystal, and any on an element, but not those behind its hull of competing phases."]}}